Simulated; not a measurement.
{"material": "amorphous Fe₉₁Ta₉", "nominal_atomic_percent": {"Fe": 91.0, "Ta": 9.0}, "how_its_cells_were_made": "The learned potential PET-OMat-S 1.0 cooled 4 melts of about 101 atoms (starting temperature 1600 to 1900 K) at 13 to 140 K/ps, with its pressure corrected to DFT's, to 45% of their starting temperature, and then to 300 K in a few ps. VASP, in r²SCAN at one k-point, with collinear spin from a ferromagnetic start, then relaxed each glass's atoms and volume at 0 K. So fast a quench leaves more disorder than a real glass has, and the composition may really crystallise or unmix.", "cell": "Number 2 of 4. One cell's values scatter about the glass's.", "atoms_in_the_cell": {"Fe": 90, "Ta": 8}, "structure": {"method": "A learned potential's quench, relaxed in r²SCAN by VASP.", "cubic_cell_side_angstrom": 10.714, "positions_angstrom": {"Fe": [[9.21, 9.31, 4.35], [6.95, 10.4, 0.6], [9.88, 8.24, 7.27], [1.8, 2.46, 2.36], [7.12, 1.83, 2.5], [8.69, 1.34, 0.48], [0.58, 4.88, 1.95], [5.83, 0.26, 6.62], [4.08, 1.35, 9.14], [0.85, 7.38, 1.22], [0.87, 5.59, 10.26], [0.38, 2.86, 4.22], [0.26, 8.41, 9.58], [2.95, 0.03, 2.63], [9.99, 5.81, 6.69], [2.5, 1.03, 0.42], [7.4, 0.63, 4.77], [3.07, 2.61, 4.93], [5.81, 8.39, 2.14], [4.74, 7.15, 0.19], [1.65, 9.57, 0.77], [4.35, 0.38, 4.73], [4.41, 9.04, 6.23], [4.61, 4.9, 4.86], [1.9, 8.71, 7.26], [6.71, 6.15, 1.38], [8.02, 7.81, 2.6], [3.95, 5.1, 7.13], [2.52, 9.19, 4.74], [7.49, 2.25, 6.72], [1.36, 6.44, 7.88], [4.49, 7.94, 4.13], [5.67, 6.79, 6.19], [0.45, 4.06, 8.38], [1.52, 1.67, 8.95], [6.67, 8.96, 4.88], [2.98, 4.35, 3.03], [6.29, 4.46, 7.34], [0.8, 9.24, 3.13], [2.76, 5.92, 1.08], [9.26, 6.44, 0.78], [4.83, 2.46, 7.0], [4.54, 9.56, 8.55], [9.78, 3.49, 6.2], [0.45, 0.69, 1.82], [8.85, 9.69, 9.25], [1.99, 6.65, 3.48], [7.68, 4.86, 5.47], [0.37, 2.55, 0.16], [9.43, 4.09, 10.41], [0.09, 0.19, 10.22], [7.74, 6.61, 7.57], [0.6, 7.45, 5.36], [9.66, 1.17, 5.77], [5.57, 1.92, 0.49], [5.36, 0.03, 2.64], [4.95, 3.71, 9.18], [3.04, 6.92, 5.74], [0.36, 9.89, 5.68], [9.66, 6.36, 9.06], [6.49, 6.51, 3.91], [9.54, 0.81, 3.38], [5.84, 2.52, 4.78], [2.32, 10.11, 9.23], [8.56, 7.12, 5.13], [8.34, 10.23, 6.82], [7.42, 5.35, 9.87], [9.71, 3.04, 2.11], [4.53, 6.17, 2.58], [4.32, 2.31, 2.62], [7.17, 2.89, 9.42], [3.19, 8.26, 2.03], [2.56, 7.78, 10.06], [3.82, 7.44, 7.97], [0.19, 10.48, 7.89], [3.27, 5.49, 9.4], [8.42, 5.23, 2.89], [6.08, 4.16, 3.01], [2.73, 3.27, 7.82], [8.42, 2.93, 4.24], [4.98, 4.61, 0.69], [8.58, 4.31, 8.02], [5.59, 6.27, 8.81], [10.25, 5.09, 4.33], [1.47, 0.76, 4.35], [6.59, 8.72, 7.6], [10.21, 7.15, 3.15], [7.67, 10.18, 2.72], [0.96, 2.1, 6.6], [7.44, 3.7, 1.05]], "Ta": [[7.06, 8.13, 10.22], [1.61, 4.69, 5.75], [6.69, 0.43, 8.99], [9.63, 9.28, 1.22], [9.51, 1.85, 8.52], [2.76, 3.46, 0.12], [2.88, 0.49, 6.85], [4.45, 9.92, 0.28]]}}, "density": {"method": "The volume that VASP's r²SCAN gave after the learned potential's quench.", "known_error": "Against 31 measured amorphous metals it was 3% high on average, and its root-mean-square error in a change was 9%.", "g_per_cm3": 8.74}}